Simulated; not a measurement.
{"formula": "Mg(BH4)2", "space_group": "P4_2nm", "property": "Pockels effect", "method": {"name": "r²SCAN perturbation theory for χ⁽²⁾, the Raman tensors, the Born charges and the vibrations at Γ, in a clamped cell at 0 K and at low optical frequency", "program": "The DFT code, with our own scripts for combining those by Veithen, Gonze and Ghosez's formula", "known_error": "In our tests of χ⁽²⁾, from which the electrons' part follows, on 17 crystals with gaps over 1.5 eV in r²SCAN, a main entry was typically 15% from the one measured with infrared light and at worst 3 times it, in NaNO₂, and small entries were far rougher."}, "notes": ["The electrons' response keeps r²SCAN's own gap, which is about 5.9 eV on its k-mesh, though a mesh can miss the band edges. The electrons' part of r doesn't rest on the vibrations, and is given for its own best directions.", "The groups that contain hydrogen are held in one orientation here. In a real crystal such groups often turn or are disordered, which can average their share of the effect away.", "The remaining notes are on the crystal's structure and ground state.", "The gap in r²SCAN is typically 20 to 30% too narrow, by our tests."], "structure": {"cell": {"a": 5.79, "c": 5.61}, "sites": [["Mg", "2a", 0, 0, 0], ["B", "4c", 0.2358, 0.2358, 0.2617], ["H", "4c", 0.2253, 0.2253, 0.4759], ["H", "4c", 0.3751, 0.3751, 0.185], ["H", "8d", 0.0476, 0.2986, 0.1888]], "relaxed_in": "r²SCAN", "starting_structure": "a calculated one from the Materials Project"}, "values": {"largest_r_pm_per_V": null, "largest_n3r_pm_per_V": null, "largest_n3r_over_the_permittivity_along_the_field_pm_per_V": null, "largest_electrons_part_pm_per_V": 0.32, "refractive_indices_for_light_polarised": {"across c": 1.623, "along c": 1.609}}, "ground_state": {"method": "r²SCAN", "program": "dft", "energy_above_hull_meV_per_atom": 31, "magnetic_order": "none"}, "notes_on_the_results": {"notes": ["No r is given. A vibration at Γ is imaginary, at 197i cm⁻¹, so in r²SCAN the crystal would distort, unless zero-point motion or heat holds it. The ions' response is given only at a minimum. That vibration's kinetic energy is 92% H. Moving the atoms along the vibration at 197i cm⁻¹ would lower the space group to P4_2.", "The remaining notes are on the crystal's structure and ground state.", "The crystal lies 31 meV per atom above another structure of this formula, one from the Materials Project in space group I-4m2."]}, "run_times": {"this_property": ["r²SCAN DFPT Raman tensors and χ⁽²⁾ with their ground state (22 atoms, 3×3×3 k-mesh, 4×4×4 k-mesh for the density and further k-points of its own for the field's response): 22 s on 16 vCPUs (Intel Xeon).", "r²SCAN DFPT Γ-point phonons, permittivity and Born charges with their ground state (22 atoms, 48 k-points, further k-points of its own for the field's response): 31 s on 16 vCPUs (AMD EPYC).", "Together these used 14 vCPU-minutes."]}}